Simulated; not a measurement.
{"formula": "HfTiMnFe", "space_group": "P4mm", "property": "magnetic moments under pressure", "method": {"name": "r²SCAN, from cells of slightly less and more volume with the shape and atoms relaxed, at 0 K", "program": "dft", "known_error": "In our tests of r²SCAN on three strongly magnetic metals, the net moment's fall with pressure was within 12% of the measured one in two of them, but three times too small in YFe₂, and in 29 crystals whose d ln m/d ln V was 1 or more, another meta-GGA found no magnetic order in half, and typically differed by a factor of two in the rest."}, "notes": ["The values leave out spin–orbit coupling.", "The remaining notes are on the crystal's structure and ground state.", "r²SCAN puts the magnetic metals Cr, Fe and Co too low in energy beside many of their compounds, so one that has been made can seem unstable, most of all where that element is among its competing phases.", "r²SCAN can give a metal moments that are too large, or that the real one lacks, and can choose the wrong order."], "structure": {"cell": {"a": 3.113, "c": 6.443}, "sites": [["Hf", "1a", 0, 0, 0], ["Ti", "1a", 0, 0, 0.4715], ["Mn", "1b", 0.5, 0.5, 0.7188], ["Fe", "1b", 0.5, 0.5, 0.2562]], "relaxed_in": "r²SCAN", "starting_structure": "a calculated one from the Alexandria database"}, "values": {"log_moment_slope_with_log_volume": 1.74, "hydrostatic_bulk_modulus_GPa": 92.5}, "ground_state": {"method": "r²SCAN", "program": "dft", "energy_above_hull_meV_per_atom": 85, "magnetic_order": "ferrimagnetic"}, "notes_on_the_results": {"notes": ["With 2% less and more volume (steps of 0.02 in ln V), and the shape and atoms relaxed, in the same magnetic order, the pressure changes by +1.95 and −1.75 GPa, which is a bulk modulus of 92.5 GPa. Each 1% of volume changes a by 0.34% and c by 0.33%.", "The integral of the spin density's size, which is 1.87 μB per atom, changes by −3.57% when squeezed and by +3.39% when stretched, so d ln m/d ln V is 1.74. The net moment changes by −0.132 and +0.156 μB per formula unit."]}, "run_times": {"this_property": ["r²SCAN relaxation in a fixed cell, 7 runs (4 atoms, 3,150 k-points, spin-polarised): from 15 s (1 step) to 52 s (4 steps) on 16 vCPUs, summing to 3.2 min."]}}